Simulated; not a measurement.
{"formula": "Ca2Ga2Si", "space_group": "C2/m", "property": "relaxed structure and formation energy", "method": {"name": "r²SCAN", "program": "dft", "known_error": "On alloys and other crystals with few anions or none in our tests, it missed measured formation enthalpies by 0.05 eV per atom and volumes by 1.5% on average. Its competing phases and elements may have used any of our builds. Put on one zero, their energies agreed within 0.13 meV per atom in nine of ten, but about one magnetic run in fifty ended in another state."}, "notes": ["A learned potential took the relaxation's first steps, and DFT finished it. No distortion of lower symmetry was looked for, except any that an order of spins or orbitals brings, so the crystal may be unstable against one.", "The hull is built from a list of measured and predicted phases of these elements, in the same method. Most of those were relaxed by a learned potential and then loosely by DFT, which in a few left the potential's cell as it was.", "The states at the Fermi level are averaged over about 0.1 eV.", "A label such as Ca1 counts that element's sites, in the structure's order.", "The formation energy is relative to fcc Ca, α-Ga and diamond Si.", "Our list of phases has no other structure of this formula, so none was compared."], "structure": {"cell": {"a": 11.385, "b": 4.072, "c": 10.979, "beta": 114.23}, "sites": [["Ca", "4i", 0.1036, 0, 0.3987], ["Ca", "4i", 0.2901, 0, 0.8528], ["Ga", "4i", 0.033, 0, 0.9102], ["Ga", "4i", 0.3806, 0, 0.3868], ["Si", "4i", 0.4308, 0, 0.1871]], "relaxed_in": "r²SCAN", "before_relaxation": {"source": "a calculated one from the Alexandria database", "space_group": "C2/m", "cell": {"a": 11.44, "b": 4.074, "c": 11.095, "beta": 114.12}, "sites": [["Ca", "4i", 0.1017, 0, 0.3969], ["Ca", "4i", 0.2921, 0, 0.8553], ["Ga", "4i", 0.0339, 0, 0.9102], ["Ga", "4i", 0.3759, 0, 0.3848], ["Si", "4i", 0.4283, 0, 0.1868]]}}, "values": {"formation_energy_eV_per_atom": -0.553, "energy_above_hull_meV_per_atom": 53, "cohesive_energy_eV_per_atom": 3.46, "band_gap_eV": 0.0, "states_at_fermi_level_per_eV_per_atom": 0.23, "unenhanced_sommerfeld_coefficient_mJ_per_K2_per_mol_of_atoms": 0.54, "density_g_per_cm3": 3.54, "volume_Å3_per_atom": 23.21, "magnetic_order": "none", "dimensions_of_bonding": 3, "is_polar": false, "nearest_neighbours_Å": {"Ga–Ga": 2.38, "Ga–Si": 2.41, "Ca–Ga": 3.06, "Ca–Si": 3.11}, "neighbours": {"Ca1": "6 Ga at 3.06 to 3.22 Å, 2 Si at 3.11 Å and 8 Ca at 3.76 to 4.19 Å", "Ca2": "4 Si (2 at 3.12, 1 at 3.35 and 1 at 3.38 Å), 7 Ga at 3.24 to 3.28 Å and 7 Ca at 4.00 to 4.22 Å", "Ga1": "1 Ga at 2.38 Å, 2 Si at 2.41 Å and 6 Ca at 3.10 to 3.28 Å", "Ga2": "1 Si at 2.48 Å, 1 Ga at 2.83 Å and 7 Ca at 3.06 to 3.26 Å", "Si": "3 Ga (2 at 2.41 and 1 at 2.48 Å) and 6 Ca at 3.11 to 3.38 Å"}, "lowest_mixture_of_other_formulas": [{"formula": "Ca3Ga2Si2", "space_group": "Immm", "share_of_atoms": 0.7, "formation_energy_eV_per_atom": -0.607, "structure_is_by_analogy": true}, {"formula": "CaGa2", "space_group": "P6_3/mmc", "share_of_atoms": 0.3, "formation_energy_eV_per_atom": -0.601, "structure_is_from": "the Materials Project"}], "energy_above_that_mixture_meV_per_atom": 53}, "notes_on_the_results": {"notes": ["No moments survive from a start with parallel spins.", "Its electrons could fill whole bands, but these overlap the next by at least 1.70 eV."]}, "run_times": {"relaxation_and_ground_state": ["The learned potential PET-MAD, first guess at the structure, which DFT may not use (10 atoms): 13 s on 4 vCPUs (AMD EPYC).", "r²SCAN single point, 2 runs (10 atoms): 15 s (162 k-points, light settings) and 29 s (48 k-points, spin-polarised) on 4 vCPUs.", "r²SCAN single point, 2 runs (10 atoms): 9 s (384 k-points) and 10 s (162 k-points, spin-polarised, light settings) on 16 vCPUs (AMD EPYC).", "r²SCAN relaxation, 2 runs (10 atoms): 20 s (180 k-points, 7 steps) and 20 s (384 k-points, 5 steps) on 16 vCPUs (AMD EPYC).", "r²SCAN single point with band energies (10 atoms, 200 k-points, bands at 283 k-points): 15 s on 16 vCPUs (AMD EPYC).", "Together these used 24 vCPU-minutes."]}}